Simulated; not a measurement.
{"formula": "Sc4Pt2Sn", "space_group": "P6_3/mmc", "property": "Bader charges", "method": {"name": "r²SCAN, with Bader's analysis of the density", "program": "our DFT code", "known_error": "In our tests on over 100 crystals, our DFT code's and VASP's mean charges of an element differed by 0.01 e in the median, and by about 0.3 e at most, in perchlorates, where our DFT code's match a calculation with all the electrons."}, "notes": ["Sites are numbered by element in the order of the structure's list, and are given only where an element's atoms differ by 0.05 e or more.", "A Bader charge is not an oxidation state: in a salt it's usually smaller, and in an alloy it also counts how the atoms share the space.", "Our own script averages the atoms' charges, and gives any maximum of the density on a bond between two like atoms of a non-metal or metalloid to those atoms.", "Electrons between the atoms, as in an electride, count as an atom's unless the density has a maximum there.", "The values leave out spin–orbit coupling."], "structure": {"cell": {"a": 4.763, "c": 14.428}, "sites": [["Sc", "2a", 0, 0, 0], ["Sc", "2c", "1/3", "2/3", 0.25], ["Sc", "4f", "1/3", "2/3", 0.6269], ["Pt", "4f", "1/3", "2/3", 0.0582], ["Sn", "2b", 0, 0, 0.25]], "relaxed_in": "r²SCAN", "starting_structure": "a calculated one from the Alexandria database"}, "values": {"mean_charges_e": {"Sc": 1.54, "Pt": -2.17, "Sn": -1.82}, "charges_of_unlike_sites_e": {"Sc1": 1.65, "Sc2": 1.4, "Sc3": 1.55}, "mean_basin_volumes_Å3": {"Sc": 11.7, "Pt": 29.8, "Sn": 35.5}}, "ground_state": {"method": "r²SCAN", "program": "our DFT code", "energy_above_hull_meV_per_atom": 83, "magnetic_order": "none"}, "run_times": {"this_property": ["Our DFT code, r²SCAN single point with Bader charges (14 atoms, 484 k-points): 42 s on 4 vCPUs (Intel Xeon)."]}}